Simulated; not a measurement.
{"formula": "Ca2CuN2", "space_group": "I4/mmm", "property": "optical response and colour of a metal", "method": {"name": "r²SCAN", "program": "dft", "known_error": "In our tests on 21 metals, its reflectance near 633 nm missed the measured one by 4 percentage points in the median, but by 19 to 28 in copper, TiN and AuAl₂, and in an earlier test by 38 in VN."}, "notes": ["The spectrum is that of independent particles, without local fields or spin–orbit coupling. The free electrons' damping isn't calculated, but taken as 0.1 eV. The transitions between bands are smeared by 0.1 eV, and their lifetimes, which would smooth peaks and dips, are left out.", "A reflectance is a flat surface's at normal incidence, and the colour is that of its mirror reflection in daylight. They and ε are means over polarisations. The film is free-standing and has that mean ε, and the sunlight is AM1.5G. The sphere is far smaller than the wavelength, and a value for a range is a mean over photon energy. The dip is the lowest clear local minimum from 390 to 750 nm, and its place is only rough.", "r²SCAN puts the filled d bands of Cu too high, so any transitions from them begin too low, in a true metal by some tenths of an eV. These are the figures of the magnetic order that is given, and can change much with that order. The plasma energy and colour can be far off if the moments are false.", "The lowest plasmon is taken as the first energy at which ε₁ rises through zero with an ε₂ under 2, or under 5 if that zero is sharp. The strongest peak of energy loss can lie far higher.", "The remaining notes are on the crystal's structure and ground state.", "r²SCAN can give a metal moments that are too large, or that the real one lacks, and can choose the wrong order."], "caution": "The crystal's structure or ground state is in some doubt; see the notes after the results.", "values": {"unscreened_plasma_energy_of_free_electrons_eV": 1.91, "polarisation_of_plasmon_and_onset": "none, as they are those of the mean ε", "lowest_plasmon_eV": 0.85, "interband_onset_eV": null, "width_of_clear_window_above_plasmon_eV": 0.0, "reflectance_percent": {"450 nm": 23, "550 nm": 17, "633 nm": 15, "650 nm": 14}, "permittivity_at_633_nm": {"ε1": 3.7, "ε2": 1.5}, "dip_in_reflectance": {"wavelength_nm": 680, "reflectance_percent": 13}, "interband_ε2": {"0.5 eV": 12, "0.75 eV": 5.5, "1 eV": 3.3, "1.25 eV": 13, "1.5 eV": 2.3, "2 eV": 1.4, "3 eV": 3.5, "5 eV": 3.0}, "colour_CIELAB": {"L*": 49, "a*": -4, "b*": -11, "C*": 12}, "sunlight_absorbed_by_an_opaque_piece_percent": 72, "daylight_through_a_10_nm_film_percent": 81, "width_of_hyperbolic_range_eV": 0.29, "absorption_of_a_small_sphere_in_water_um2_per_um3": {"400 to 700 nm": 7.5, "700 to 1350 nm": 11}, "mean_interband_ε2_from_800_to_2500_nm": 7.2}, "structure": {"cell": {"a": 3.542, "c": 12.278}, "sites": [["Ca", "4e", 0, 0, 0.3436], ["Cu", "2a", 0, 0, 0], ["N", "4e", 0, 0, 0.1459]], "relaxed_in": "r²SCAN", "starting_structure": "a calculated one from the Alexandria database"}, "ground_state": {"method": "r²SCAN", "program": "dft", "energy_above_hull_meV_per_atom": 31, "magnetic_order": "ferromagnetic", "kind_of_order_is_decided_in_this_method": false}, "notes_on_the_results": {"notes": ["With the transitions between bands, the lowest plasmon lies at 0.85 eV, where the mean ε₁ rises through zero and ε₂, with the free electrons' part, is 2.4. With such a loss a zero counts only if its width is under a fifth of its energy, and this one's width is 0.09 eV, which depends on the assumed damping. By axis, the lowest plasmons are: 1.09 eV across c and 1.76 eV (a zero at 0.48 eV is too damped) along c. Along no principal axis does ε₁ rise through zero within 10% of 0.85 eV, so that plasmon, with any clear window above it, belongs to the mean ε alone.", "Up to 8 eV, the mean ε₂ of the transitions between bands has local peaks of 13 at 1.2 eV, 7.4 at 4.2 eV and 4.4 at 7.2 eV. It is already over 1 at 0.3 eV, the lowest energy that is looked at, so no onset is given. It is over 1 at the plasmon, so no clear window, in which it would stay under 1, opens there.", "At 633 nm, depending on the polarisation, it reflects 13% across c and 19% along c, a contrast of 6 points.", "Between 0.5 and 5 eV, a small sphere of it in water absorbs with its most prominent peak at 0.93 eV, where its cross-section for each volume is 55 μm² per μm³ and ε is −3.4 + 1.2i for the polarisation that absorbs most. The sphere's plasmon needs ε₁ near −3.5 and a small ε₂.", "From 0.74 eV to 1.03 eV the crystal is hyperbolic: ε₁ is negative for one polarisation and positive for another, and in both larger in size than ε₂. The loss matters least at 0.92 eV, where ε is −3.7 + 1.3i across c and 18 + 3.3i along c. Its lower end is set by the positive ε₁, and just beyond it ε is 4.6 + 4.7i along c. Its upper end is set by the negative ε₁, and just beyond it ε is −0.73 + 0.79i across c. The next widest such range is from 1.42 to 1.67 eV.", "The remaining notes are on the crystal's structure and ground state.", "The magnetic order is undecided, since the lowest states are too close to rank with confidence."]}, "run_times": {"this_property": ["r²SCAN single point with independent-particle optics (5 atoms, 1,200 k-points, 300-point k-mesh for the optics, 59 bands, k·p interpolation between the k-points, spin-polarised): 47 s on 4 vCPUs (AMD EPYC)."]}}